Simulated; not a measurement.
{"material": "amorphous SiO₂/largely crystalline HfO₂ with an oxide layer of 50% La and 50% Sr", "family": "dipole layers between amorphous silica and largely crystalline hafnia", "design": {"dopant": "La", "codopant": "Sr", "share": 50}, "added_cations_1e14_per_cm2": {"La": 3.63, "Sr": 3.63}, "method": "Learned potentials made this structure. NEP89 quenched the two films, and PET-MAD relaxed them, and then, with every mass set to 25 u, melted the middle of the stack at 5000 K, held it at 3200 K for 4.5 ps, cooled it to 1400 K in 9 ps and then to 100 K, and relaxed it. r²SCAN at 500 eV (PAW, Γ point, dipole correction) then relaxed it for up to 12 steps, towards 0.12 eV/Å. Atoms tagged 0 stayed where the potentials put them, and those tagged 2 moved as one body. The undoped stacks' and crystalline oxides' values were calculated beforehand in the DFT code, with the same PAW files. A threshold shift is the vacuum step of a blank, which is the same stack with a layer of HfO₂, less this stack's.", "check_against_measurements": "This method missed its check: for six elements, differences between mean shifts were 0.32 V off, where 0.25 was allowed and predicting no change gives 0.44. That supports a large change's direction, and not its size. The other quantities are unchecked. Measured with Sr alone, in other stacks: the most negative of five caps of unknown dose (Kirsch et al., Applied Physics Letters, 2008), whose shifts were 0.25 to 0.6 V in size (Sivasubramani et al., VLSI Symposium 2007).", "limits": "There is no silicon channel, gate metal or fixed charge, and the layer was put at the interface by hand. The potentials have no explicit long-range electrostatics. PET-MAD's energies favour large dipoles more than r²SCAN's do, so it probably exaggerates differences between layers. The slab's free faces can set its gap. The melt's height is fixed by an assumed volume for each oxide, which the added thickness mostly repeats.", "note": "This is one small glass. Its step scatters from glass to glass by 0.6 to 1.2 V, depending on the layer, so only the mean of many is a prediction. A state's shares are as the DFT code divides it among the atoms, and another division would give other shares.", "zero_of_the_shifts": "The blank only adds HfO₂ to HfO₂, which should shift nothing, yet its vacuum step lies 0.26 ± 0.05 V from that of the stack with no layer, for an unknown cause. So the zero of these shifts is unsure by about that much, and those from the blank were mostly more negative than the measured ones.", "threshold_shift_of_all_cells_V": {"mean": -0.976, "standard_error": 0.083, "cells": 127, "mean_from_the_stack_with_no_layer": -0.716}, "r2SCAN": {"vacuum_step_hafnia_less_silica_eV": -1.017, "slab_gap_eV": 4.289, "highest_filled_state_shares": {"Si": 0.0, "O": 0.94, "Hf": 0.03, "Sr": 0.01, "La": 0.02}, "lowest_empty_state_shares": {"Si": 0.0, "O": 0.41, "Hf": 0.59, "Sr": 0.0, "La": 0.0}, "threshold_shift_V": -0.462, "largest_force_left_eV_per_angstrom": 0.094, "dopants": {"La": {"effective_coordination_number": 5.23, "oxygen_bond_angstrom": 2.402, "share_of_its_oxygens_on_Si": 0.43, "share_of_its_oxygens_on_Hf": 0.57}, "Sr": {"effective_coordination_number": 5.22, "oxygen_bond_angstrom": 2.508, "share_of_its_oxygens_on_Si": 0.21, "share_of_its_oxygens_on_Hf": 0.79}}, "Si_O_Si_bridges": 44, "oxygens_on_one_Si": 9, "O_O_bonds": 0}, "structure_from_the_learned_potentials": {"cell_angstrom": [10.5, 10.5, 29.0], "elements": "Si O Si O O O O O O Si O O Si O O O Si O O O Si O O O Si O O O O O Si O Si Si Si Si Si Si O O O O O Si Si O O O Si O O Si O Si Si O O Si O Si O O O O Si O O O O O Si O O Hf O O O O O O O O Hf Hf O Hf O O Hf O O O O O O O O O Hf Hf Hf Hf Hf Hf Hf O Hf O O O O O Hf Hf Hf Hf O O O Hf O O O Hf O O O Hf O O O O O Hf Hf O O O O Hf O Hf O O Sr Sr La O O Sr La O O La O O O O O La Sr O", "tags": "001010011000010001111111000001010000111000110110110101100110010001101110211221221112112121212112221212111221111211212211222211222212122112121221111111111111111111", "positions_angstrom": [[4.132, 8.754, 5.799], [2.688, 8.373, 5.097], [9.945, 9.654, 12.473], [7.721, 10.191, 6.16], [8.984, 8.403, 11.925], [3.812, 10.216, 6.406], [1.936, 1.716, 5.917], [4.731, 2.11, 10.098], [5.544, 9.662, 14.362], [5.612, 3.394, 6.51], [0.353, 2.418, 8.007], [10.269, 0.332, 6.513], [8.254, 7.881, 8.334], [9.472, 2.636, 10.226], [8.756, 3.938, 7.769], [3.432, 5.638, 8.217], [9.342, 2.672, 8.6], [1.488, 4.426, 11.688], [3.097, 10.491, 10.377], [6.905, 3.576, 10.517], [2.414, 10.227, 11.808], [4.76, 4.835, 10.309], [8.35, 3.208, 12.558], [1.388, 6.259, 9.768], [0.407, 1.832, 6.468], [3.043, 1.366, 8.186], [9.001, 9.326, 8.317], [4.945, 4.82, 6.087], [0.233, 7.231, 5.418], [0.9, 9.624, 11.714], [9.237, 6.753, 5.857], [3.496, 7.822, 9.68], [8.638, 3.799, 6.142], [2.546, 6.866, 8.842], [3.883, 5.871, 6.662], [1.753, 7.31, 5.944], [1.125, 5.908, 11.323], [7.159, 4.199, 11.998], [2.169, 2.4, 10.493], [9.83, 2.774, 5.641], [2.514, 5.866, 5.767], [5.71, 3.415, 8.115], [0.364, 2.509, 12.6], [1.921, 2.861, 12.047], [7.04, 8.724, 5.941], [9.17, 6.789, 17.342], [2.375, 1.099, 12.686], [8.46, 1.379, 8.122], [5.454, 3.526, 9.731], [10.018, 9.5, 14.065], [4.424, 7.41, 6.687], [8.674, 6.933, 11.315], [5.634, 8.903, 5.136], [5.022, 8.794, 13.085], [9.474, 2.23, 11.816], [9.16, 6.843, 7.48], [8.917, 5.226, 5.429], [3.273, 1.484, 9.767], [7.972, 7.268, 9.815], [3.354, 1.25, 6.618], [6.888, 8.104, 7.462], [9.996, 6.065, 11.377], [7.098, 3.296, 5.845], [4.581, 2.198, 6.106], [8.854, 0.055, 7.272], [3.211, 3.336, 12.998], [7.533, 5.853, 11.9], [1.863, 7.658, 7.564], [3.457, 9.346, 12.718], [5.934, 8.766, 11.789], [4.481, 3.831, 13.842], [8.114, 7.74, 5.194], [9.086, 1.594, 23.849], [8.129, 1.697, 18.325], [7.237, 5.137, 20.253], [6.277, 1.591, 23.899], [9.087, 5.096, 23.846], [2.031, 8.576, 20.304], [1.347, 3.342, 22.087], [3.842, 8.592, 23.85], [4.693, 8.511, 19.959], [7.228, 8.53, 20.299], [3.176, 8.547, 18.546], [10.381, 10.34, 23.476], [9.979, 8.539, 19.498], [3.092, 5.217, 18.48], [3.837, 1.598, 23.845], [4.155, 6.89, 17.824], [7.714, 1.593, 22.376], [1.88, 1.407, 20.229], [3.878, 6.842, 21.89], [2.593, 8.408, 15.271], [9.093, 8.594, 23.85], [7.259, 1.764, 16.45], [2.048, 5.272, 20.265], [3.834, 5.096, 23.85], [6.276, 5.092, 23.9], [3.872, 3.349, 21.89], [5.749, 3.372, 20.104], [5.131, 6.843, 23.476], [5.993, 3.33, 16.497], [2.466, 5.094, 22.374], [8.259, 5.174, 18.191], [0.605, 6.825, 19.96], [5.844, 6.832, 20.002], [6.597, 3.343, 22.086], [10.384, 6.843, 23.471], [7.036, 4.949, 16.308], [8.851, 9.344, 16.686], [4.355, 10.147, 18.091], [1.634, 9.904, 18.118], [9.123, 3.342, 21.892], [2.712, 6.725, 14.166], [0.674, 10.274, 19.849], [7.714, 5.093, 22.376], [5.694, 10.309, 19.777], [9.126, 10.341, 21.892], [1.027, 5.093, 23.897], [1.773, 3.832, 17.957], [8.288, 8.488, 18.378], [1.027, 1.592, 23.903], [6.283, 8.594, 23.901], [6.6, 10.342, 22.084], [5.126, 3.343, 23.474], [9.779, 5.485, 19.536], [9.873, 1.012, 19.017], [6.602, 6.844, 22.089], [5.134, 10.341, 23.474], [1.35, 10.343, 22.088], [3.877, 10.34, 21.893], [1.657, 6.936, 18.239], [9.127, 6.844, 21.89], [2.056, 1.666, 15.96], [2.469, 8.594, 22.376], [2.463, 1.593, 22.376], [4.811, 1.655, 19.774], [9.262, 3.439, 17.748], [1.353, 6.845, 22.082], [1.153, 6.023, 15.168], [10.377, 3.342, 23.476], [7.145, 10.306, 18.424], [7.719, 8.593, 22.377], [1.034, 8.591, 23.899], [4.371, 3.684, 17.65], [0.632, 3.704, 15.871], [0.248, 3.316, 19.831], [3.308, 0.364, 14.798], [5.854, 4.163, 12.97], [4.692, 5.106, 19.843], [7.836, 0.035, 14.846], [2.943, 1.693, 18.1], [4.027, 5.115, 14.752], [6.83, 3.387, 18.43], [5.354, 7.012, 10.443], [1.881, 6.871, 12.382], [7.346, 1.72, 20.267], [6.845, 6.963, 18.278], [4.723, 7.271, 13.568], [4.943, 2.623, 14.858], [0.315, 8.087, 16.126], [5.687, 6.897, 15.895], [9.164, 0.614, 12.108]]}, "structure_after_r2SCAN": {"cell_angstrom": [10.5, 10.5, 29.0], "elements": "Si O Si O O O O O O Si O O Si O O O Si O O O Si O O O Si O O O O O Si O Si Si Si Si Si Si O O O O O Si Si O O O Si O O Si O Si Si O O Si O Si O O O O Si O O O O O Si O O Hf O O O O O O O O Hf Hf O Hf O O Hf O O O O O O O O O Hf Hf Hf Hf Hf Hf Hf O Hf O O O O O Hf Hf Hf Hf O O O Hf O O O Hf O O O Hf O O O O O Hf Hf O O O O Hf O Hf O O Sr Sr La O O Sr La O O La O O O O O La Sr O", "tags": "001010011000010001111111000001010000111000110110110101100110010001101110211221221112112121212112221212111221111211212211222211222212122112121221111111111111111111", "positions_angstrom": [[4.132, 8.754, 5.799], [2.688, 8.373, 5.097], [9.882, 9.683, 12.348], [7.721, 10.191, 6.16], [8.903, 8.412, 11.895], [3.812, 10.216, 6.406], [1.936, 1.716, 5.917], [4.667, 2.156, 10.115], [5.517, 9.725, 14.214], [5.612, 3.394, 6.51], [0.353, 2.418, 8.007], [10.269, 0.332, 6.513], [8.254, 7.881, 8.334], [9.438, 2.698, 10.214], [8.756, 3.938, 7.769], [3.432, 5.638, 8.217], [9.342, 2.672, 8.6], [1.498, 4.482, 11.778], [3.045, 10.532, 10.35], [6.869, 3.572, 10.509], [2.298, 10.24, 11.733], [4.759, 4.874, 10.287], [8.268, 3.201, 12.558], [1.381, 6.205, 9.729], [0.407, 1.832, 6.468], [3.043, 1.366, 8.186], [9.001, 9.326, 8.317], [4.945, 4.82, 6.087], [0.233, 7.231, 5.418], [0.801, 9.617, 11.541], [9.237, 6.753, 5.857], [3.462, 7.84, 9.688], [8.638, 3.799, 6.142], [2.546, 6.866, 8.842], [3.883, 5.871, 6.662], [1.753, 7.31, 5.944], [1.114, 5.934, 11.297], [7.1, 4.217, 11.98], [2.07, 2.445, 10.422], [9.83, 2.774, 5.641], [2.514, 5.866, 5.767], [5.71, 3.415, 8.115], [0.272, 2.59, 12.566], [1.849, 2.856, 11.994], [7.04, 8.724, 5.941], [9.074, 7.114, 17.071], [2.174, 1.104, 12.601], [8.46, 1.379, 8.122], [5.422, 3.545, 9.721], [10.022, 9.601, 13.929], [4.424, 7.41, 6.687], [8.655, 6.926, 11.293], [5.634, 8.903, 5.136], [4.95, 8.902, 12.925], [9.403, 2.268, 11.782], [9.16, 6.843, 7.48], [8.917, 5.226, 5.429], [3.219, 1.528, 9.759], [7.97, 7.253, 9.798], [3.354, 1.25, 6.618], [6.888, 8.104, 7.462], [9.983, 6.078, 11.366], [7.098, 3.296, 5.845], [4.581, 2.198, 6.106], [8.854, 0.055, 7.272], [3.254, 3.211, 12.807], [7.513, 5.855, 11.878], [1.863, 7.658, 7.564], [3.341, 9.402, 12.692], [5.813, 8.96, 11.602], [4.369, 3.875, 13.718], [8.114, 7.74, 5.194], [8.862, 1.916, 23.5], [8.029, 1.975, 18.0], [7.049, 5.474, 19.873], [6.053, 1.914, 23.55], [8.863, 5.418, 23.497], [1.895, 8.894, 19.946], [1.123, 3.665, 21.738], [3.618, 8.914, 23.501], [4.534, 8.9, 19.621], [7.053, 8.886, 19.95], [3.065, 8.875, 18.166], [10.157, 10.663, 23.126], [9.854, 8.858, 19.194], [2.963, 5.518, 18.24], [3.613, 1.921, 23.496], [4.162, 7.155, 17.72], [7.49, 1.916, 22.027], [1.726, 1.731, 19.884], [3.654, 7.164, 21.541], [2.731, 8.496, 15.327], [8.869, 8.917, 23.5], [7.252, 2.124, 16.099], [1.852, 5.558, 19.939], [3.61, 5.418, 23.501], [6.052, 5.414, 23.551], [3.648, 3.672, 21.541], [5.547, 3.7, 19.697], [4.907, 7.165, 23.127], [5.944, 3.645, 16.262], [2.242, 5.416, 22.025], [8.149, 5.492, 17.915], [0.468, 7.151, 19.63], [5.622, 7.167, 19.596], [6.373, 3.665, 21.737], [10.16, 7.165, 23.122], [6.902, 5.296, 16.028], [8.772, 9.684, 16.425], [4.232, 10.454, 17.636], [1.496, 10.203, 17.77], [8.899, 3.664, 21.543], [2.678, 6.877, 14.06], [0.559, 10.582, 19.508], [7.49, 5.416, 22.026], [5.602, 10.645, 19.457], [8.902, 10.664, 21.543], [0.803, 5.416, 23.548], [1.703, 4.131, 17.611], [8.163, 8.821, 18.084], [0.803, 1.914, 23.554], [6.059, 8.917, 23.552], [6.376, 10.664, 21.734], [4.902, 3.666, 23.124], [9.642, 5.801, 19.258], [9.757, 1.321, 18.696], [6.378, 7.166, 21.74], [4.91, 10.664, 23.125], [1.126, 10.666, 21.738], [3.653, 10.662, 21.544], [1.584, 7.218, 17.933], [8.903, 7.167, 21.54], [1.942, 1.878, 15.67], [2.245, 8.916, 22.027], [2.239, 1.916, 22.027], [4.651, 1.934, 19.478], [9.174, 3.774, 17.435], [1.129, 7.167, 21.732], [1.051, 6.271, 14.962], [10.153, 3.664, 23.127], [6.997, 10.626, 18.042], [7.495, 8.916, 22.028], [0.81, 8.914, 23.55], [4.374, 3.976, 17.585], [0.492, 3.923, 15.56], [0.115, 3.632, 19.484], [3.286, 0.502, 14.718], [5.806, 4.192, 12.955], [4.498, 5.435, 19.67], [7.764, 0.298, 14.585], [2.839, 2.009, 17.799], [3.827, 5.184, 14.534], [6.794, 3.669, 18.129], [5.348, 7.061, 10.409], [1.86, 6.988, 12.265], [7.165, 1.964, 19.918], [6.753, 7.307, 17.946], [4.708, 7.351, 13.351], [4.779, 2.735, 14.826], [0.229, 8.343, 15.929], [5.638, 7.34, 15.708], [9.091, 0.646, 12.009]]}, "run_times": ["melt and quench of 2 cells with the learned potential PET-MAD, 64 runs (162 atoms): 2,197 to 5,242 s each on 4 vCPUs (AMD EPYC, Intel Xeon).", "r²SCAN relaxation, 128 runs (162 atoms): 117 to 1,333 s each on 16 vCPUs (AMD EPYC, Intel Xeon).", "HSE06 single point, 4 runs (162 atoms): 443 to 691 s each on 16 vCPUs (AMD EPYC)."]}